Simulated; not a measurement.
{"formula": "CaPdTeO6", "space_group": "P-31c", "property": "lattice thermal conductivity", "of": {"temperature_K": 600}, "method": {"name": "the phonons' Boltzmann equation with three-phonon, four-phonon and isotope scattering, and wave-like tunnelling between branches, on forces from r²SCAN", "program": "The DFT code, phono3py 4.13 and FourPhonon 1.3, with our own scripts for the force constants", "known_error": "In our test of r²SCAN near 300 K on 44 crystals that are bonded in three dimensions, it lay typically 13% above single crystals' measured values and 50% above polycrystals', and one in ten was off by a factor of 2."}, "notes": ["The crystal is taken as perfectly ordered, and any mixing of its elements on one kind of site, as in a solid solution, would usually lower the conductivity, and greatly if their masses differ widely.", "The conductivity is a mean over directions, for the perfect lattice as it is at 0 K, whether or not that survives to this temperature.", "The force constants were fitted to the forces in 78 randomly displaced supercells, with Born charges found by perturbation theory with r²SCAN.", "The strongest bonds set the cubic forces' share, which says little of a loosely held atom.", "The carriers' medians are weighted by the heat that each mode carries, and that of the free path needn't be the product of the other two. These medians follow whichever modes still carry the heat, so more scattering can raise them.", "The carriers' speed along a direction is only its part that way, and the figures that name no direction are of the mean.", "Branches are counted from the lowest at each wavevector.", "The phonons' mesh has 405 wavevectors, and a listed mode's share of the heat is that of all its equivalent wavevectors together. The modes nearest Γ also stand for the longer waves that the mesh misses, so their shares, and those of the lowest frequencies, depend on the mesh.", "Tunnelling between branches is in the conductivity, and is left out of the shares of the heat and of the medians.", "Wavevectors q are in the reciprocal axes of the conventional cell.", "The values leave out spin–orbit coupling.", "The remaining notes are on the crystal's structure and ground state.", "In our tests on compounds of Rh, Ir, Pd, Pt or Au with oxygen or a halogen, the gap in r²SCAN was typically 30 to 50% narrower than HSE06's, which may itself be too wide."], "values": {"conductivity_W_per_m_K": 6.3, "conductivity_by_axis_W_per_m_K": {"a": 8.2, "b": 8.2, "c": 2.5}, "isotopically_pure_conductivity_W_per_m_K": 6.3, "conductivity_in_100_nm_grains_W_per_m_K": 4.9, "conductivity_by_axis_within_one_100_nm_grain_W_per_m_K": {"a": 6.3, "b": 6.3, "c": 2.0}, "frequency_below_which_heat_is_carried_in_100_nm_grains_cm-1": {"50%": 101, "90%": 221}, "percent_of_heat_by_the_lowest_three_branches_in_100_nm_grains": 44, "lattice_thermal_diffusivity_mm2_per_s": 2.1, "isochoric_heat_capacity_MJ_per_m3_K": 2.93, "heat_carriers": {"median_free_path_nm": 19, "median_speed_km_per_s": 2.9, "median_lifetime_ps": 5.6, "percent_of_heat_capacity_that_carries_half_the_heat": 1.9}, "heat_carriers_along_the_best_direction": {"median_speed_km_per_s": 2.6, "median_lifetime_ps": 5.4, "percent_of_heat_capacity_that_carries_half_the_heat": 1.1}, "heat_carriers_along_the_worst_direction": {"median_speed_km_per_s": 1.6, "median_lifetime_ps": 6.8, "percent_of_heat_capacity_that_carries_half_the_heat": 0.67}, "frequency_below_which_heat_is_carried_cm-1": {"50%": 93, "90%": 185}, "percent_of_heat_by_frequency_cm-1": {"0 to 50": 14, "50 to 100": 43, "100 to 150": 26, "150 to 200": 8, "200 to 250": 2, "250 to 300": 2, "over 300": 5}, "percent_of_heat_by_branch": {"1": 13, "2": 15, "3": 22, "4": 5, "5": 17, "6": 9, "7 to 54": 18}, "modes_that_carry_the_most_heat": [{"branch": 3, "at": "q = (1/9, 0, 0)", "equivalent_wavevectors": 6, "frequency_cm-1": 57, "speed_km_per_s": 6.8, "lifetime_ps": 23, "percent_of_heat": 9.1}, {"branch": 3, "at": "q = (1/9, 0, 1/5)", "equivalent_wavevectors": 12, "frequency_cm-1": 63, "speed_km_per_s": 6.1, "lifetime_ps": 8.3, "percent_of_heat": 4.3}, {"branch": 1, "at": "q = (1/9, 0, 1/5)", "equivalent_wavevectors": 12, "frequency_cm-1": 32, "speed_km_per_s": 2.9, "lifetime_ps": 21, "percent_of_heat": 2.5}, {"branch": 2, "at": "q = (1/9, 0, 0)", "equivalent_wavevectors": 6, "frequency_cm-1": 30, "speed_km_per_s": 3.6, "lifetime_ps": 20, "percent_of_heat": 2.4}, {"branch": 2, "at": "q = (1/9, 0, 1/5)", "equivalent_wavevectors": 12, "frequency_cm-1": 35, "speed_km_per_s": 3.4, "lifetime_ps": 14, "percent_of_heat": 2.3}, {"branch": 5, "at": "q = (2/9, 0, 1/5)", "equivalent_wavevectors": 12, "frequency_cm-1": 112, "speed_km_per_s": 5.6, "lifetime_ps": 5.4, "percent_of_heat": 1.8}, {"branch": 5, "at": "q = (1/9, 1/9, 0)", "equivalent_wavevectors": 6, "frequency_cm-1": 96, "speed_km_per_s": 6.1, "lifetime_ps": 7.3, "percent_of_heat": 1.7}, {"branch": 2, "at": "q = (2/9, −1/9, 1/5)", "equivalent_wavevectors": 6, "frequency_cm-1": 51, "speed_km_per_s": 3.2, "lifetime_ps": 27, "percent_of_heat": 1.6}], "heat_capacity_weighted_anharmonic_linewidth_percent_of_frequency": 1.6, "cubic_forces_at_classical_thermal_displacements_percent_of_harmonic": 18, "four_phonon_percent_of_heat_carrying_phonons_scattering": 8, "tunnelling_percent_of_conductivity": 7}, "structure": {"cell": {"a": 5.162, "c": 10.092}, "sites": [["Ca", "2b", 0, 0, 0], ["Pd", "2c", "1/3", "2/3", 0.25], ["Te", "2d", "2/3", "1/3", 0.25], ["O", "12i", 0.0092, 0.3695, 0.6432]], "relaxed_in": "r²SCAN", "starting_structure": "a calculated one from the Alexandria database"}, "ground_state": {"method": "r²SCAN", "program": "dft", "energy_above_hull_meV_per_atom": 0, "magnetic_order": "none"}, "notes_on_the_results": {"notes": ["The conductivity would be 9% higher without four-phonon scattering, and unchanged in the relaxation-time approximation.", "Our own correction for the longest sound waves, which phono3py's mesh samples poorly, gives 10% of the conductivity.", "The grains' walls are taken to scatter every phonon. The conductivity in grains includes 0.42 W/(m K) of tunnelling, which was calculated again with the walls' scattering added to the modes' widths. The values by axis within one grain include tunnelling.", "Tunnelling isn't calculated again for the mean values without four-phonon scattering and with one isotope of each element, but is held at 0.42 W/(m K).", "By the fitted force constants, the lowest optical mode at Γ is 70 cm⁻¹, moving the atoms mostly perpendicular to c, with 39% of its kinetic energy on Te, 33% on Pd and 28% on O; and the lowest mode of the waves that double the cell, at A, is 46 cm⁻¹, moving the atoms mostly perpendicular to c, with 36% of its kinetic energy on Te, 30% on Pd and 27% on O. A mode can be low because its atoms are heavy, so these shares needn't show which atom is held most loosely.", "A separate calculation of its harmonic spectrum, by frozen waves, found no imaginary mode at its own wavevectors."]}, "run_times": {"this_property": ["Drawing of randomly displaced supercells: 2 s on 4 vCPUs (AMD EPYC).", "r²SCAN single point, 76 runs: from 9 s (54 atoms, 2×2×2 k-mesh) to 32 s (90 atoms, 2×2×2 k-mesh) on 16 vCPUs, summing to 19 min.", "r²SCAN single point, 6 runs (54 atoms, 6 k-points): 19 to 21 s each on 4 vCPUs (AMD EPYC), summing to 2.0 min.", "r²SCAN DFPT permittivity and Born charges with their ground state (18 atoms, 75 k-points, further k-points of its own for the field's response): 16 s on 16 vCPUs (AMD EPYC).", "phono3py and FourPhonon, phonon Boltzmann transport with three-phonon scattering and randomly sampled four-phonon processes, after a fit of force constants to given forces (18 atoms, 405 three-phonon q-points): 3.7 min on 16 vCPUs (AMD EPYC).", "Together these used 6.2 vCPU-hours."]}}